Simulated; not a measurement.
{"formula": "Na5PuO6", "space_group": "C2/m", "property": "dielectric response", "method": {"name": "r²SCAN finite displacements for the vibrations and the Born charges, by forces and Berry phases, and HSE06 perturbation theory for the electronic permittivity, at 0 K, in its magnetic order", "program": "dft", "known_error": "In our tests of this method on magnetic insulators in which HSE06 gave a value, most of them with a U, the electronic permittivity was typically 5% from the measured one (12 crystals, whose mean errors reached 10%), and the static one typically 7% (15, many measured at room temperature, whose mean errors reached 21%)."}, "notes": ["Perturbation theory here doesn't take r²SCAN with spin, so the electronic permittivity is HSE06's, on the same structure.", "The indices and the reflectance, at normal incidence, hold well below the gap and above the vibrations, and the polarisability is by Clausius and Mossotti's relation. A single permittivity is a mean over directions, and the single index and the reflectance follow from the mean electronic permittivity. The principal indices are listed lowest first, and the birefringence is their spread.", "Tensors have x along a and y in the plane of a and b, and a Born tensor is that of the atom at its site's listed position, with a row for each direction of the field. An element's sites are numbered in the structure's order.", "The listed frequencies are harmonic, at Γ and transverse, with each degenerate set given once. Stability away from Γ wasn't calculated.", "The values leave out spin–orbit coupling.", "The remaining notes are on the crystal's structure and ground state.", "A partly filled 5f shell has several states in r²SCAN, and a calculation can end in one that is up to 0.1 eV per atom above the lowest, with another gap and another ranking of the magnetic orders.", "r²SCAN puts the filled 5f levels of plutonium too high and the empty ones too low, so the real gap may be much wider than r²SCAN's, as it was by 1.5 to 2 eV in our tests of three dioxides.", "With spin–orbit coupling a gap in r²SCAN is usually too narrow, so it needn't be nearer the real one than the gap without.", "r²SCAN can choose the wrong magnetic order, or give one to a crystal that really has none."], "caution": "The crystal's structure or ground state is in some doubt; see the notes after the results.", "structure": {"cell": {"a": 5.769, "b": 9.918, "c": 5.698, "beta": 110.42}, "sites": [["Na", "2a", 0, 0, 0], ["Na", "4g", 0, 0.3249, 0], ["Na", "4h", 0, 0.1669, 0.5], ["Pu", "2d", 0, 0.5, 0.5], ["O", "4i", 0.2898, 0, 0.7108], ["O", "8j", 0.218, 0.3556, 0.7234]], "relaxed_in": "r²SCAN", "starting_structure": "a calculated one from the Open Quantum Materials Database"}, "values": {"static_permittivity": 11.3, "electronic_permittivity": 3.1, "ionic_permittivity": 8.25, "refractive_index": 1.76, "principal_refractive_indices": [1.745, 1.765, 1.771], "birefringence": 0.027, "reflectance_below_the_gap": 0.076, "electronic_polarisability_Å3_per_formula_unit": 15.0, "static_permittivity_tensor": [[16.1, 0, -4.6], [0, 7.77, 0], [-4.6, 0, 10.2]], "electronic_permittivity_tensor": [[3.1, 0, 0.03], [0, 3.14, 0], [0.03, 0, 3.06]], "born_charges_e": [{"site": "Na1", "mean": 1.14, "tensor": [[1.37, 0, 0.09], [0, 0.58, 0], [0.06, 0, 1.45]]}, {"site": "Na2", "mean": 1.17, "tensor": [[0.81, 0, -0.04], [0, 1.22, 0], [-0.02, 0, 1.47]]}, {"site": "Na3", "mean": 0.99, "tensor": [[1.23, 0, 0.01], [0, 1.22, 0], [-0.01, 0, 0.53]]}, {"site": "Pu", "mean": 4.05, "tensor": [[4.2, 0, -0.12], [0, 4.12, 0], [-0.01, 0, 3.84]]}, {"site": "O1", "mean": -1.52, "tensor": [[-2.3, 0, 1.0], [0, -0.81, 0], [0.92, 0, -1.45]]}, {"site": "O2", "mean": -1.62, "tensor": [[-1.27, 0.64, -0.48], [0.59, -1.99, 0.87], [-0.46, 0.8, -1.6]]}], "infrared_active_frequencies_cm-1": [59, 143, 158, 208, 222, 224, 245, 250, 279, 328, 335, 352, 357, 370, 371, 510, 518, 573], "permittivity_that_each_adds": [4.27, 0.58, 0.58, 0.01, 0.01, 0.14, 0.3, 0.27, 0.26, 0.01, 0.0, 0.01, 0.23, 0.18, 0.17, 0.48, 0.44, 0.33], "other_optical_frequencies_cm-1": [162, 184, 188, 224, 232, 243, 263, 265, 278, 373, 386, 405, 411, 433, 663], "highest_polar_longitudinal_frequency_cm-1": 676}, "ground_state": {"method": "r²SCAN", "program": "dft", "energy_above_hull_meV_per_atom": 0, "magnetic_order": "ferromagnetic", "kind_of_order_is_decided_in_this_method": false}, "notes_on_the_results": {"notes": ["Of the 8.25 that the ions add to the mean permittivity, 4.27 comes from the vibration at 59 cm⁻¹ (kinetic energy 90% Na). The polar vibrations' mean frequency, weighted by what each adds and taken over inverse squares, is 79 cm⁻¹.", "The lowest optical vibration's kinetic energy is 90% Na, and the highest one's 100% O.", "The structure's symmetry forbids piezoelectricity.", "For comparison, the crystal was relaxed again and calculated wholly in PBEsol, with a U of 4 eV on Pu. Its volume there is 0.9% larger. Its gap on the k-mesh is then 2.09 eV. That gives a mean electronic permittivity of 3.41 and a static one of 12.1, with the lowest vibration at 57 cm⁻¹. That relaxation, and any run in PBEsol with phonons or Berry phases, count in this record's times, but not in its values.", "The remaining notes are on the crystal's structure and ground state.", "The ground state's moments on plutonium are the spins alone, without the orbital moments that spin–orbit coupling brings. The real moments on plutonium, and their order, may be quite different, or they may vanish.", "The magnetic order is undecided, since the lowest states are too close to rank with confidence.", "The gap depends on the order: in r²SCAN and on the same k-points, another state, with opposed spins and no net moment, has a gap that is 0.07 eV wider."]}, "run_times": {"this_property": ["r²SCAN finite-difference Γ-point phonons with their ground state (12 atoms, 96 k-points, spin-polarised): 8.2 min on 16 vCPUs (AMD EPYC).", "r²SCAN single point with Berry-phase polarisation, 5 runs (12 atoms, 5×5×5 k-mesh, spin-polarised): 49 to 74 s each on 4 vCPUs (AMD EPYC), summing to 5.5 min.", "r²SCAN single point with Berry-phase polarisation, 16 runs (12 atoms, 5×5×5 k-mesh, spin-polarised): 28 to 36 s each on 16 vCPUs (AMD EPYC), summing to 8.4 min.", "HSE06 single point (12 atoms, 3×3×3 k-mesh, spin-polarised): 51 s on 16 vCPUs (AMD EPYC).", "HSE06 DFPT permittivity and Born charges with their ground state (12 atoms, 3×3×3 k-mesh, spin-polarised): 7.3 min on 16 vCPUs (AMD EPYC).", "PBEsol+U single point, 4 runs (12 atoms, spin-polarised): from 6 s (36 k-points, light settings) to 16 s (4×4×4 k-mesh) on 4 vCPUs (AMD EPYC), summing to 44 s.", "PBEsol+U single point (12 atoms, 294 k-points, spin-polarised): 16 s on 16 vCPUs (AMD EPYC).", "PBEsol+U search for the lowest filling of the orbitals, 2 runs (12 atoms, 3×3×3 k-mesh, spin-polarised, light settings): 4 to 63 s each on 4 vCPUs (AMD EPYC).", "PBEsol+U relaxation (12 atoms, 4×4×4 k-mesh, spin-polarised, 5 steps): 25 s on 16 vCPUs (AMD EPYC).", "PBEsol+U single point with band energies, 2 runs (12 atoms, 294 k-points, spin-polarised): 16 s (bands at 30 k-points) and 20 s (bands at 148 k-points) on 16 vCPUs (AMD EPYC).", "PBEsol+U DFPT Γ-point phonons, permittivity and Born charges with their ground state (12 atoms, 96 k-points, 192-point k-mesh for the field's response in a reduced basis, 576-point k-mesh for the sum of the electric susceptibility, spin-polarised): 4.8 min on 16 vCPUs (AMD EPYC).", "Together these used 8.7 vCPU-hours."]}}